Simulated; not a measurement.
{"formula": "Al2AsP", "space_group": "I-42d", "property": "surface energy and band edges", "of": {"face": "(0 0 1)", "termination": "half a plane of Al, with AsP at 1.39 Å beneath it as cut"}, "method": {"name": "r²SCAN on a slab, with HSE06 for the band edges that are marked so", "program": "dft", "known_error": "In our tests on ten faces, ionisation energies were on average 0.4 eV off in HSE06 and 0.8 in r²SCAN, and up to 1.1 and 1.7 too low (MgO), and seven faces' affinities 0.3 and 0.4 eV off on average, and up to 0.9 and 1.2; the surface energy is untested."}, "notes": ["The band edges are the crystal's own, and leave out the face's states in the gap.", "The cut leaves half of one plane on each side, and a face that ends in a whole plane can have very different values.", "The cut breaks 6.4 Al–As (2.45 Å) and 6.4 Al–P (2.38 Å) bonds per nm², for the two new faces together.", "The slab is bare and stoichiometric. A learned potential (PET-OMat) chose its cut and starting positions, from which r²SCAN relaxed it, with its middle held. A reconstruction may have been missed.", "The remaining notes are on the crystal's structure and ground state.", "The gap in r²SCAN is typically 20 to 30% too narrow, by our tests."], "caution": "Some of these results are doubtful; see the notes after them.", "structure": {"cell": {"a": 5.578, "c": 11.148}, "sites": [["Al", "8d", 0.2611, 0.25, 0.125], ["As", "4a", 0, 0, 0], ["P", "4b", 0, 0, 0.5]], "relaxed_in": "r²SCAN", "starting_structure": "a calculated one from the Alexandria database", "slab": {"atoms": 32, "thickness_A": 22.3, "surface_cell": {"a": 5.58, "b": 5.58, "gamma": 90.0}}}, "values": {"surface_energy_J_per_m2": 1.35, "ionisation_energy_eV": 5.65, "electron_affinity_eV": 3.81, "ionisation_energy_hse06_eV": 5.85, "electron_affinity_hse06_eV": 3.7, "gap_at_face_eV": 1.39, "empty_surface_states_below_conduction_bottom_eV": 0.45, "tensile_surface_stress_averaged_over_directions_N_per_m": -0.2, "outer_atoms_move_out_from_slab_middle_A": {"Al": -1.32}}, "ground_state": {"method": "r²SCAN", "program": "dft", "energy_above_hull_meV_per_atom": 3, "magnetic_order": "none"}, "notes_on_the_results": {"notes": ["Relaxing moves Al atoms by up to 1.3 Å, so the values are of a face that has rearranged, and may no longer end as it was cut."]}, "run_times": {"this_property": ["The learned potential PET-OMat, first guess at the structure, which DFT may not use (8 atoms): 8 s on 4 vCPUs (AMD EPYC).", "The learned potential PET-OMat, screening and relaxations of candidate slabs, 3 runs (at most 128 atoms): from 42 s (1 face) to 4.5 min (13 faces) on 16 vCPUs (AMD EPYC), summing to 6.5 min.", "r²SCAN relaxation in a fixed cell, 6 runs (cell with vacuum): from 11 s (24 atoms, 9 k-points, 6 steps) to 45 s (72 atoms, 6 k-points, 5 steps) on 16 vCPUs (AMD EPYC), summing to 2.6 min.", "r²SCAN single point, 8 runs: from 8 s (8 atoms, 63 k-points) to 28 s (48 atoms, 3 k-points, cell with vacuum) on 4 vCPUs (AMD EPYC), summing to 2.4 min.", "r²SCAN single point, 4 runs (cell with vacuum): from 17 s (32 atoms, 16 k-points) to 38 s (72 atoms, 8 k-points) on 16 vCPUs (AMD EPYC), summing to 98 s.", "r²SCAN single point with band energies, 3 runs (cell with vacuum): from 38 s (32 atoms, 16 k-points, bands at 28 k-points) to 81 s (72 atoms, 8 k-points, bands at 18 k-points) on 16 vCPUs (AMD EPYC), summing to 2.7 min.", "r²SCAN single point with band energies (8 atoms, 75 k-points, bands at 1 k-point): 6 s on 4 vCPUs (AMD EPYC).", "HSE06 single point with band energies (8 atoms, 75 k-points, bands at 1 k-point): 16 s on 16 vCPUs (AMD EPYC).", "HSE06 single point, 3 runs (cell with vacuum): from 84 s (24 atoms, 4 k-points) to 13 min (48 atoms, 3 k-points) on 16 vCPUs (AMD EPYC), summing to 19 min.", "Together these used 8.9 vCPU-hours.", "These runs were for 3 cuts of its faces together."]}}